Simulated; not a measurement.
{"formula": "NiP2S6", "space_group": "C2", "property": "relaxed structure and formation energy", "method": {"name": "r²SCAN+rVV10", "program": "dft", "known_error": "On layered crystals in our tests, it missed measured formation enthalpies by 0.08 eV per atom and volumes by 1.9% on average. Its competing phases and elements may have used any of our builds. Put on one zero, their energies agreed within 0.13 meV per atom in nine of ten, but about one magnetic run in fifty ended in another state."}, "notes": ["A learned potential took the relaxation's first steps, and DFT finished it. No distortion of lower symmetry was looked for, except any that an order of spins or orbitals brings, so the crystal may be unstable against one.", "The hull is built from a list of measured and predicted phases of these elements, in the same method. Most of those were relaxed by a learned potential and then loosely by DFT, which in a few left the potential's cell as it was.", "In our tests the cohesive energies of 22 transition metals missed by 0.4 eV per atom on average, and a compound carries its elements' errors in proportion.", "A label such as S1 counts that element's sites, in the structure's order.", "Our list of phases has no other structure of this formula, so none was compared.", "The relaxed crystal is itself among the listed phases, one from the Materials Project."], "caution": "Some of these results are doubtful; see the notes after them.", "structure": {"cell": {"a": 5.728, "b": 9.926, "c": 6.596, "beta": 106.27}, "sites": [["Ni", "2a", 0, 0, 0], ["P", "4c", 0.0551, 0.3331, 0.1691], ["S", "4c", 0.2288, 0.1539, 0.2425], ["S", "4c", 0.2325, 0.8471, 0.24], ["S", "4c", 0.23, 0.9988, 0.7608]], "relaxed_in": "r²SCAN+rVV10", "before_relaxation": {"source": "a calculated one from the Alexandria database", "space_group": "C2", "cell": {"a": 5.797, "b": 10.043, "c": 7.417, "beta": 104.75}, "sites": [["Ni", "2a", 0, 0, 0], ["P", "4c", 0.0491, 0.3333, 0.1503], ["S", "4c", 0.2142, 0.1538, 0.2164], ["S", "4c", 0.2293, 0.8511, 0.2162], ["S", "4c", 0.2321, 0.9948, 0.7837]]}}, "values": {"formation_energy_eV_per_atom": -0.218, "energy_above_hull_meV_per_atom": 104, "cohesive_energy_eV_per_atom": 3.6, "band_gap_eV": 0.38, "gap_is_direct": false, "least_direct_gap_eV": 0.53, "density_g_per_cm3": 2.89, "volume_Å3_per_atom": 20.0, "magnetic_order": "none", "dimensions_of_bonding": 2, "is_polar": true, "nearest_neighbours_Å": {"P–S": 2.03, "Ni–S": 2.32}, "neighbours": {"Ni": "6 S (4 at 2.32 and 2 at 2.33 Å) [NiS₆ octahedron, angles 82 to 99°]", "P": "3 S at 2.03 Å and 1 P at 2.14 Å", "S1": "1 P at 2.03 Å and 1 Ni at 2.33 Å (P–S–Ni 105°)", "S2": "1 P at 2.03 Å and 1 Ni at 2.32 Å (P–S–Ni 106°)", "S3": "1 P at 2.03 Å and 1 Ni at 2.32 Å (P–S–Ni 106°)"}, "lowest_mixture_of_other_formulas": [{"formula": "NiPS3", "space_group": "C2/m", "share_of_atoms": 0.556, "formation_energy_eV_per_atom": -0.428, "structure_is_from": "the Materials Project"}, {"formula": "P2S7", "space_group": "P-1", "share_of_atoms": 0.25, "formation_energy_eV_per_atom": -0.174, "structure_is_from": "the Materials Project"}, {"formula": "P4S10", "space_group": "P-1", "share_of_atoms": 0.194, "formation_energy_eV_per_atom": -0.209, "structure_is_from": "the Materials Project"}], "energy_above_that_mixture_meV_per_atom": 104}, "notes_on_the_results": {"notes": ["With a gap as narrow as this crystal's, r²SCAN+rVV10 can put the wrong valley lowest, as it does in Ge.", "Through its 6 S, Ni shares corners with 6 P. Through its 3 S, P shares corners with 3 Ni.", "The strongest bonds, judged by their lengths, form layers, and the shortest contact between those is S–S at 3.70 Å.", "The formation energy is relative to ferromagnetic fcc Ni, black P (measured enthalpies usually start from red P or else from white P, which lies higher) and orthorhombic S₈.", "No lower state came from starting with parallel spins.", "The band gap is indirect, from a point near k = (0.28, 1, 0.23) to a point near k = (0.34, 0.02, −0.25). The least direct gap lies at a point near k = (0.2, 1, 0.37). Here k is in the reciprocal axes of the conventional cell.", "In r²SCAN+rVV10, a gap as narrow as this crystal's is often half the real one, or less."]}, "run_times": {"relaxation_and_ground_state": ["The learned potential PET-OMat, first guess at the structure, which DFT may not use (9 atoms): 15 s on 4 vCPUs (AMD EPYC).", "r²SCAN+rVV10 single point, 4 runs (9 atoms): from 9 s (80 k-points, light settings) to 20 s (240 k-points) on 4 vCPUs (AMD EPYC), summing to 55 s.", "r²SCAN+rVV10 relaxation, 3 runs (9 atoms): from 5 s (100 k-points, 2 steps) to 15 s (100 k-points, 9 steps) on 16 vCPUs (AMD EPYC), summing to 28 s.", "r²SCAN+rVV10 single point with band energies, 3 runs (9 atoms, 180 k-points): from 9 s (bands at 207 k-points) to 9 s (bands at 30 k-points) on 16 vCPUs (AMD EPYC), summing to 27 s.", "Together these used 19 vCPU-minutes."]}}